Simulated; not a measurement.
{"formula": "KMg3AlSi3O10(OH)2", "space_group": "P1", "property": "effective masses", "method": {"name": "r²SCAN without spin–orbit coupling or phonons, as the bare bands' conductivity masses, averaged over each edge's carriers at 300 K", "program": "The DFT code and BoltzTraP2 26.3.1", "known_error": "We have no test on bands as narrow as its holes', whose masses depend strongly on the functional, and whose real carriers often hop as small polarons, while in our tests the electrons' masses of 12 semiconductors were 8% off HSE06's."}, "notes": ["A carrier's mass is the harmonic mean over directions.", "The distance to the next band is the least at one k-point, among the states within 0.1 eV of the edge.", "Values are capped at 50 mₑ. A heavier mass is only rough, and the interpolation's noise can make it far too light.", "Coordinates of k are in the reciprocal axes of the conventional cell.", "The remaining notes are on the crystal's structure and ground state.", "The gap in r²SCAN is typically 20 to 30% too narrow, by our tests."], "values": {"electron_mass_mₑ": 0.56, "electron_masses_by_direction_mₑ": {"at 3° from b": 0.5, "at 3° from the normal to the bc plane": 0.51, "normal to the ab plane": 0.72}, "electron_density_of_states_mass_mₑ": 0.55, "effective_density_of_conduction_states_at_300_K_per_cm3": 1e+19, "conduction_bottom_at": "Γ", "distance_to_the_next_conduction_band_eV": 1.67, "hole_mass_mₑ": 6.1, "hole_masses_by_direction_mₑ": {"at 14° from the normal to the bc plane": 4.0, "at 14° from b": 4.2, "normal to the ab plane": "over 50"}, "hole_density_of_states_mass_mₑ": 8.8, "effective_density_of_valence_states_at_300_K_per_cm3": 6.6e+20, "valence_top_at": "zone-boundary point k = (0, 0, 0.5)", "distance_to_the_next_valence_band_eV": 0.0}, "structure": {"cell": {"a": 5.301, "b": 5.3, "c": 10.429, "alpha": 79.86, "beta": 84.04, "gamma": 59.99}, "sites": [["K", "1a", -0.0167, 0.0129, 0.0025], ["Mg", "1a", 0.3383, 0.8326, 0.5277], ["Mg", "1a", 0.6657, 0.1658, 0.5267], ["Mg", "1a", 0.9985, 0.5086, 0.527], ["Al", "1a", 0.6566, 0.7493, 0.7905], ["H", "1a", -0.0083, 0.1138, 0.7125], ["H", "1a", 0.0235, 0.8942, 0.3247], ["Si", "1a", 0.3425, 0.2596, 0.256], ["Si", "1a", 0.3236, 0.4142, 0.7942], ["Si", "1a", 0.6761, 0.5909, 0.2562], ["O", "1a", -0.0035, 0.1405, 0.6192], ["O", "1a", 0.0106, 0.87, 0.4178], ["O", "1a", 0.0015, 0.4773, 0.8488], ["O", "1a", 0.3355, 0.2123, 0.4113], ["O", "1a", 0.3309, 0.4662, 0.6336], ["O", "1a", 0.4021, 0.635, 0.8492], ["O", "1a", 0.507, 0.9442, 0.1979], ["O", "1a", 0.5178, 0.439, 0.1958], ["O", "1a", 0.5597, 0.0768, 0.8495], ["O", "1a", 0.6695, 0.5376, 0.4114], ["O", "1a", 0.6627, 0.8051, 0.6215], ["O", "1a", 1.0116, 0.4508, 0.1968]], "relaxed_in": "r²SCAN", "starting_structure": "a calculated one from the Materials Project"}, "ground_state": {"method": "r²SCAN", "program": "dft", "energy_above_hull_meV_per_atom": 0, "magnetic_order": "none"}, "notes_on_the_results": {"notes": ["The valence band comes within 0.02 eV of its top at Γ too.", "Holes, whose edge lies at the zone-boundary point k = (0, 0, 0.5): 3.96 mₑ at 14° from the normal to the bc plane, 4.24 at 14° from b and 1300 normal to the ab plane, with a harmonic mean of 6.13. Their band comes within 0.02 eV of that edge at Γ, where the gap counts as direct. Their density-of-states mass, with all bands and valleys, is 8.83 mₑ. At the edge's own wavevector, the next band lies 0.01 eV lower. Among the states within 0.1 eV of the edge, that vertical distance falls to zero."]}, "run_times": {"this_property": ["r²SCAN single point with band energies, 5 runs (22 atoms, 40 k-points): from 18 s (bands at 261 k-points) to 53 s (bands at 114 k-points) on 16 vCPUs, summing to 2.6 min.", "r²SCAN single point with band energies (22 atoms, 40 k-points, bands at 1 k-point): 22 s on 4 vCPUs (Intel Xeon).", "BoltzTraP2, band interpolation and Boltzmann transport (22 atoms, 6 bands, 628 irreducible k-points): 11 s on 4 vCPUs (AMD EPYC).", "Together these used 43 vCPU-minutes."]}}